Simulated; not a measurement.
{"formula": "Sr2CaO3", "space_group": "P-3m1", "property": "point defect", "of": {"defect": "interstitial Sr"}, "method": {"name": "r²SCAN supercell at one k-point, searched from several starting structures in PBEsol, corrected for its size, and set against HSE06's band edges", "program": "VASP 6.6.1, with our DFT code for the band edges and the permittivity, and pydefect 0.10.1 for the correction"}, "notes": ["Charges from +2 to 0 were calculated, in a supercell of 54 atoms whose images lie 10.7 Å apart. There, at one mean-value k-point, away from Γ, VASP relaxed six defect structures with PBEsol, and then, with r²SCAN, the best at each charge that the defect held. A relaxation stops, often at its first step in the second functional, once it is predicted to gain under 4 meV more in the first or 8 meV in the second, and that gain is counted. One that runs out of steps may have up to 50 meV left. The size correction (after Kumagai and Oba) uses a static permittivity of 16.2 to 16.4 by axis.", "Only its likeliest places were calculated, so a lower one may have been missed. Only the nearest neighbours are listed, so longer bonds may be left out. HSE06 often makes so wide a gap too narrow, by a few tenths of an eV or, in the widest, by over 2 eV, so levels may lie further from one edge or both than is given, and one just inside the true gap may be missed. The edges' error also passes into the formation energies of charged states, and of those with a shallow or localised carrier.", "The remaining notes are on the crystal's structure and ground state.", "The gap in r²SCAN is typically 20 to 30% too narrow, by our tests."], "caution": "Some of these results are doubtful; see the notes after them.", "values": {"host_band_gap_eV": 4.87, "stable_charges": [2, 1], "further_charges_may_be_stable": true, "transition_levels": [{"charges": "+2/+1", "above_valence_band_eV": null, "below_conduction_band_eV": null}], "formation_energy_with_fermi_level_at_valence_band_top_eV": {"+2": -1.43, "+1": null}, "formation_energy_with_fermi_level_in_mid_gap_eV": 3.44, "growth_for_these_energies": {"favours_the_defect": "most", "chemical_potentials_from_elements_at_0_K_eV": {"Sr": 0.0}, "in_equilibrium_with": ["the phases into which the crystal would decompose, in its place", "elemental Sr"]}, "opposite_growth": {"chemical_potentials_from_elements_at_0_K_eV": {"Sr": -4.85}, "in_equilibrium_with": ["the phases into which the crystal would decompose, in its place", "O₂ gas at 1000 K and 1 bar", "solid SrO from the Materials Project"], "adds_to_formation_energy_eV": 4.85}}, "structure": {"cell": {"a": 3.561, "c": 8.746}, "sites": [["Sr", "2d", "1/3", "2/3", 0.327], ["Ca", "1a", 0, 0, 0], ["O", "1b", 0, 0, 0.5], ["O", "2d", "1/3", "2/3", 0.8459]], "relaxed_in": "r²SCAN", "starting_structure": "a calculated one from the Open Quantum Materials Database"}, "ground_state": {"method": "r²SCAN", "program": "our DFT code", "energy_above_hull_meV_per_atom": 25, "magnetic_order": "none"}, "notes_on_the_results": {"notes": ["Aligned by the mean electrostatic potential, HSE06's valence-band top lies 0.74 eV below r²SCAN's, and its conduction-band bottom 0.32 eV above r²SCAN's, whose gap is 3.81 eV with the supercell's settings. Unless it is said below, a deep level stays put while those edges move, so its depth changes by that edge's shift.", "The level (+2/+1) isn't settled: at a charge of +1, the search for a trapped electron found only one that has at most a quarter of its orbital on any one atom, and whose depth this method can't give. Such a carrier can still be a small polaron that one atom shares with its neighbours. By r²SCAN or r²SCAN+rVV10, with the self-interaction taken out, most that we examined had over two thirds of their orbital on seven atoms. At a charge of 0 the electron has a wide orbital made of the band's own states, so that electron's energy is counted from the conduction-band bottom, and moves with it from r²SCAN to HSE06.", "At a charge of +2, it has 4 O at 2.21 to 2.27 Å and 3 Ca at 2.67 Å. At a charge of 0, it has 4 O at 2.23 to 2.30 Å, 3 Ca at 2.62 to 2.66 Å and 1 Sr at 2.68 Å.", "These energies put the crystal 25 meV per atom above its competing phases of other formulas, which is within the functional's error, so it is taken as level with them, which narrows the chemical potentials' range or fixes them.", "No run was made at a negative charge, since the search stops where PBEsol shows no level of the defect's own for more electrons, so such a state isn't ruled out.", "These further numbers aren't settled. A state at a charge of +1 isn't counted, since a carrier might trap itself more deeply. If it is counted, then by r²SCAN's own states, at +2, +1 and 0, (+2/+1) lies 0.18 eV below the conduction-band bottom. A carrier in a wide orbital is counted from its band edge there, and moves with it from r²SCAN to HSE06. The energy of an electron in a wide orbital depends on the cell. At its one k-point, the perfect crystal's lowest empty level lies 0.36 eV above the conduction-band bottom. At a charge of +1 the search for a trapped electron found one that is bound by 0.70 eV, but only 18% of it lies on its leading atom. The distortion that traps the electron costs 1.19 eV, so that its light would peak at 2.98 eV.", "Whether a charge more negative than +1 is stable isn't known, since that turns on an energy that this method can't give.", "These numbers aren't settled, and are only for information. With the Fermi level at the valence-band top, the formation energy came out at 3.33 eV or less at a charge of +1 and 8.14 eV at 0. A bound isn't a run's energy, but that of the next charge with a weakly bound carrier added.", "O₂ is taken as no richer than at 1000 K and 1 bar, and all else is at 0 K. With the Fermi level less than 0.71 eV above the valence-band top its energy is below zero, so it would form until it had pushed the Fermi level back."], "on_the_method": {"known_error": "This sort of defect wasn't checked systematically, but donors' levels deeper than 0.1 eV were 0.4 eV from measured ones on average, and anion vacancies' 0.6 eV; formation energies were 0.5 eV off for Schottky and Frenkel pairs, nearly all in halides, and a like calculation of neutral oxygen vacancies was 0.8 eV off."}}, "run_times": {"this_property": ["Our DFT code, r²SCAN single point (6 atoms, 144 k-points): 5 s on 4 vCPUs (AMD EPYC).", "Our DFT code, HSE06 single point with band energies (6 atoms, 81 k-points, bands at 1 k-point): 13 s on 16 vCPUs (AMD EPYC).", "Our DFT code, r²SCAN single point with band energies (6 atoms, 243 k-points, bands at 4 k-points): 5 s on 4 vCPUs (AMD EPYC).", "Our DFT code, r²SCAN DFPT Γ-point phonons, permittivity and Born charges with their ground state (6 atoms, 144 k-points, further k-points of its own for the field's response): 26 s on 4 vCPUs (AMD EPYC).", "pydefect, finite-size charge corrections, 13 runs: 2 to 3 s each on 4 vCPUs (AMD EPYC), summing to 28 s.", "Its runs, timed or not, include those on the perfect crystal, and any on an element, but not those behind its hull of competing phases."]}}